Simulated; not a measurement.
{"formula": "BaAc2NpN5", "space_group": "Immm", "property": "band gap", "method": {"name": "HSE06, without phonons or spin–orbit coupling, but for the values that name the coupling", "program": "dft", "known_error": "In our three tests on gaps that end in an empty f level, HSE06 without spin–orbit coupling lay 0 to 1.1 eV above the measured optical gap."}, "notes": ["HSE06's band edges were sought on its k-mesh, at points where the ground state's bands lie at or near their edges, and where its own levels pointed to a narrower gap. So a place that symmetry doesn't fix is usually taken from those bands, and is only rough.", "The change that spin–orbit coupling makes to the gap is from HSE06 made self-consistent with it.", "Coordinates of k are in the reciprocal axes of the conventional cell."], "structure": {"cell": {"a": 4.232, "b": 6.399, "c": 12.32}, "sites": [["Ba", "2a", 0, 0, 0], ["Ac", "4j", 0.5, 0, 0.2809], ["Np", "2c", 0.5, 0.5, 0], ["N", "2d", 0.5, 0, 0.5], ["N", "8l", 0, 0.2236, 0.3722]], "relaxed_in": "r²SCAN", "starting_structure": "a calculated one from the Alexandria database"}, "values": {"band_gap_eV": 1.39, "gap_type": "indirect", "valence_top_at": "zone-boundary point k = (0.5, 0, 0.5)", "conduction_bottom_at": "near k = (0.33, 0, 1)", "least_direct_gap_eV": 1.47, "least_direct_gap_at": "zone-boundary point k = (0.5, 0, 0.5)", "band_gap_with_spin_orbit_eV": 1.03, "least_direct_gap_with_spin_orbit_eV": 1.35}, "ground_state": {"method": "r²SCAN", "program": "dft", "energy_above_hull_meV_per_atom": 69, "band_gap_eV": 0.35, "band_gap_with_spin_orbit_eV": 0.0, "magnetic_order": "none"}, "notes_on_the_results": {"notes": ["The remaining notes are on the crystal's structure and ground state.", "Spin–orbit coupling takes the ground state's density of states at the Fermi level from 0.00 to 0.80 per eV per atom."]}, "run_times": {"this_property": ["HSE06 single point with band energies, 2 runs (9 atoms): 4.2 min (96 k-points, bands at 3 k-points) and 9.0 min (135 k-points, bands at 8 k-points) on 16 vCPUs (Intel Xeon).", "HSE06+SOC single point (9 atoms, 96 k-points): 89 min on 32 vCPUs (Intel Xeon).", "Together these used 51 vCPU-hours."]}}